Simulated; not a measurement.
{"formula": "La2CuAl7", "space_group": "P-4m2", "property": "orbital make-up of the electronic states", "method": {"name": "r²SCAN, with Löwdin's projections of the states", "program": "our DFT code", "known_error": "In our tests on 61 crystals, our DFT code and VASP agreed within 0.05 eV on a centre and 1 point on a share nine times in ten, but another choice of orbitals often changes a share by 10 to 60% of itself, and typically moves a centre by 0.1 eV, or by 0.3 for an early metal's d and 0.7 for a metal's p."}, "notes": ["Our DFT code projects the states on free atoms' orbitals, made orthogonal by Löwdin's method, and our own script averages over energy, so counts and shares are approximate.", "A shell's centre is the mean energy of the middle 80% of its filled states, over all its element's atoms, and its marks are the means around their 10% and 90% points. Its count includes its share of the bonds, so a formally empty shell has one too.", "Energies are from the Fermi level, and states are counted down to −12 eV, or −17 for La 5d and Al 3p. A shell may have gaps between its marks, so its centre is a mean and needn't be a level. Weight in a distant band can pull a mark far out, and the centre too.", "Densities of states are of both spins, and are converged to about 5%, except beside narrow peaks and in dips. Those at the Fermi level are averaged over about 0.1 eV, so beside a steep edge they take in its tail.", "The rest of the states lies in shells that aren't named, such as most elements' outer s, or in no orbital, as between the atoms. Most metals' empty p shells aren't projected on, so their neighbours' counts and shares take in part of that weight.", "The d shell of La is wide enough to take in part of the neighbours' states, so its weight in the filled states and at the Fermi level can be too high.", "The f shell of La is empty in the free atom, so its count is mixed in from other states, and its weight in the filled states and at the Fermi level depends much on the projection."], "structure": {"cell": {"a": 4.329, "c": 10.945}, "sites": [["La", "2g", 0, 0.5, 0.2465], ["Cu", "1a", 0, 0, 0], ["Al", "1b", 0.5, 0.5, 0], ["Al", "1c", 0.5, 0.5, 0.5], ["Al", "1d", 0, 0, 0.5], ["Al", "2g", 0, 0.5, 0.6404], ["Al", "2g", 0, 0.5, 0.8747]], "relaxed_in": "r²SCAN", "starting_structure": "a calculated one from the Alexandria database"}, "values": {"filled_shells": {"La 5d": {"electrons_per_atom": 2.3, "centre_eV": -2.44, "lower_mark_eV": -6.3, "upper_mark_eV": -0.6}, "La 4f": {"electrons_per_atom": 0.2, "centre_eV": -1.67, "lower_mark_eV": -4.5, "upper_mark_eV": -0.2}, "Cu 3d": {"electrons_per_atom": 9.7, "centre_eV": -3.44, "lower_mark_eV": -4.0, "upper_mark_eV": -2.6}, "Al 3p": {"electrons_per_atom": 2.2, "centre_eV": -3.31, "lower_mark_eV": -7.1, "upper_mark_eV": -1.0}}, "states_at_the_fermi_level_per_eV_per_atom": 0.28, "mean_states_per_eV_per_atom_in_ranges_from_the_fermi_level": {"−1.5 to 0 eV": 0.35, "−0.3 to 0 eV": 0.21, "0 to 0.3 eV": 0.41, "0 to 1.5 eV": 0.61}, "shares_at_the_fermi_level_percent": {"Al 3p": 43, "La 5d": 28, "La 4f": 8, "Cu 3d": 2, "the rest": 18}, "states_at_the_fermi_level_per_eV_per_atom_of_its_element": {"La 5d": 0.39, "La 4f": 0.11, "Cu 3d": 0.063, "Al 3p": 0.17}}, "ground_state": {"method": "r²SCAN", "program": "our DFT code", "energy_above_hull_meV_per_atom": 41, "magnetic_order": "none"}, "notes_on_the_results": {"notes": ["Within 1.5 eV of the Fermi level the density of states, per eV and atom and averaged over about 0.1 eV, is highest (0.86) at +1.25 eV. Within 1.5 eV of the Fermi level it is lowest (0.20) at −0.10 eV.", "The remaining notes are on the crystal's structure and ground state.", "The crystal lies 41 meV per atom above another structure of this formula, one from the Materials Project in space group P4mm."]}, "run_times": {"this_property": ["Our DFT code, r²SCAN single point with density of states (10 atoms, 256 k-points, 1,350-point k-mesh for the density of states): 30 s on 16 vCPUs (Intel Xeon)."]}}